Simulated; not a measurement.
{"formula": "Cs2LiNpBr6", "space_group": "Fm-3m", "property": "relaxed structure and formation energy", "method": {"name": "r²SCAN+U (U = 1 eV on Np)", "program": "dft", "known_error": "On 18 oxides and halides of Np and Pu in our tests, each left out of the fit of its elements' energies, it missed measured formation enthalpies by 0.04 eV per atom on average, but, partly against estimated enthalpies, it put some halides 0.05 to 0.27 too low."}, "notes": ["A learned potential took the relaxation's first steps, and DFT finished it. No distortion of lower symmetry was looked for, except any that an order of spins or orbitals brings, so the crystal may be unstable against one.", "The values with spin–orbit coupling rest on a further run, with no atom moved and the spins started along c. All the others leave it out.", "The hull is built from a list of measured and predicted phases of these elements, in the same method. Most of those were relaxed by a learned potential and then loosely by DFT, which in a few left the potential's cell as it was.", "The energies of the metals with a U, and of O₂, F₂ and Cl₂, each have a shift that is fitted to measured formation enthalpies.", "In our tests on halides, partly against estimated enthalpies, the method favoured trivalent Np too much, by up to 0.25 eV per atom, which bears on the energy above the hull.", "The formation energy is relative to bcc Cs, bcc Li, Np's fitted energy and solid Br₂.", "Our list of phases has no other structure of this formula, so none was compared.", "The moments on neptunium are the spins alone, without the orbital moment, which opposes the spin and is usually as large or larger. The real moments on neptunium, and their order, may be quite different, or they may vanish.", "Neptunium has no stable isotope, so this crystal is radioactive.", "The formation energy isn't corrected for spin–orbit coupling.", "In our tests on NpO₂ and PuO₂, the gap in r²SCAN+U was 0.9 to 1.4 eV too narrow (against the measured gaps in McCleskey et al., J. Appl. Phys. 113, 013515, 2013).", "With spin–orbit coupling a gap in r²SCAN+U is usually too narrow, so it needn't be nearer the real one than the gap without.", "r²SCAN+U can choose the wrong magnetic order, or give one to a crystal that really has none."], "caution": "Some of these results are doubtful; see the notes after them.", "values": {"formation_energy_eV_per_atom": -1.995, "energy_above_hull_meV_per_atom": 2, "band_gap_eV": 2.75, "gap_is_direct": false, "least_direct_gap_eV": 2.77, "density_g_per_cm3": 4.6, "volume_Å3_per_atom": 35.68, "magnetic_order": "ferromagnetic", "kind_of_order_is_decided_in_this_method": false, "net_moment_μB_per_formula_unit": 4.0, "band_gap_with_spin_orbit_eV": 2.63, "dimensions_of_bonding": 3, "is_polar": false, "nearest_neighbours_Å": {"Li–Br": 2.75, "Np–Br": 2.88, "Cs–Br": 3.98}, "neighbours": {"Cs": "12 Br at 3.98 Å [CsBr₁₂ cuboctahedron]", "Li": "6 Br at 2.75 Å [LiBr₆ octahedron]", "Np": "6 Br at 2.88 Å [NpBr₆ octahedron]", "Br": "1 Li at 2.75 Å, 1 Np at 2.88 Å and 4 Cs at 3.98 Å"}, "lowest_mixture_of_other_formulas": [{"formula": "Cs2NpBr5", "space_group": "Pnma", "share_of_atoms": 0.8, "formation_energy_eV_per_atom": -2.06, "structure_is_by_analogy": true}, {"formula": "LiBr", "space_group": "P6_3mc", "share_of_atoms": 0.2, "formation_energy_eV_per_atom": -1.743, "structure_is_from": "the Materials Project"}], "energy_above_that_mixture_meV_per_atom": 2}, "structure": {"cell": {"a": 11.259}, "sites": [["Cs", "8c", 0.25, 0.25, 0.25], ["Li", "4a", 0, 0, 0], ["Np", "4b", 0.5, 0.5, 0.5], ["Br", "24e", 0.2438, 0, 0]], "relaxed_in": "r²SCAN+U (U = 1 eV on Np)", "before_relaxation": {"source": "a calculated one from the Alexandria database", "space_group": "Fm-3m", "cell": {"a": 11.337}, "sites": [["Cs", "8c", 0.25, 0.25, 0.25], ["Li", "4a", 0, 0, 0], ["Np", "4b", 0.5, 0.5, 0.5], ["Br", "24e", 0.2458, 0, 0]]}}, "notes_on_the_results": {"notes": ["Through its 6 Br, Li shares corners with 6 Np. Through its 6 Br, Np shares corners with 6 Li. That count leaves out Cs.", "The LiBr in the mixture lies 7 meV per atom below its usual form, which is in space group Fm-3m (COD 9008664).", "The magnetic order is undecided, since the lowest states are too close to rank with confidence. The spins lie 7.9 Å or more apart and hardly couple, so they would be paramagnetic at all but the lowest temperatures.", "An order of the f orbitals strains the crystal by up to 0.6% and shifts atoms by up to 0.02 Å, which is averaged out in the structure that is given.", "Occupations of the f shells' natural orbitals, out of 1 for each spin, with U = 1 eV on Np: Np, majority 1.00 × 4, 0.04 × 2, 0.01 and minority 0.04 × 2, 0.03, 0.01 × 3, 0.00. These 5f orbitals are found without spin–orbit coupling, which would mix them, so the real states are combinations of them.", "The electrons with a U may settle in several states, and this is the lowest that a search found in this cell. The orbitals with a U have less symmetry than the starting structure, and the atoms were free to follow.", "The band gap is indirect, from Γ to L. Both edges of the gap belong to the majority spin. The least direct gap within one spin lies at Γ."]}, "run_times": {"relaxation_and_ground_state": ["The learned potential PET-OMat, first guess at the structure, which DFT may not use (10 atoms): 6 s on 4 vCPUs (AMD EPYC).", "r²SCAN+U single point, 11 runs (spin-polarised): from 7 s (10 atoms, 3×3×3 k-mesh) to 40 s (20 atoms, 16 k-points, light settings) on 4 vCPUs, summing to 3.5 min.", "r²SCAN+U search for the lowest filling of the orbitals, 3 runs (10 atoms, 2×2×2 k-mesh, spin-polarised, light settings): 13 to 39 s each on 4 vCPUs (Intel Xeon), summing to 72 s.", "r²SCAN+U relaxation, 3 runs (10 atoms, 3×3×3 k-mesh, spin-polarised): from 34 s (3 steps) to 74 s (8 steps) on 4 vCPUs (Intel Xeon), summing to 2.9 min.", "r²SCAN+U relaxation, 3 runs (spin-polarised, 2 steps): from 22 s (10 atoms, 128 k-points) to 94 s (20 atoms, 64 k-points) on 16 vCPUs (Intel Xeon), summing to 2.4 min.", "r²SCAN+U single point with band energies, 2 runs (10 atoms, 128 k-points, spin-polarised): 13 s (bands at 15 k-points) and 25 s (bands at 39 k-points) on 16 vCPUs (Intel Xeon).", "r²SCAN+U single point with band energies (10 atoms, 16 k-points, bands at 14 k-points, spin-polarised): 27 s on 4 vCPUs (Intel Xeon).", "r²SCAN+U+SOC single point with band energies, 2 runs (10 atoms, 16 k-points): 1.9 min (bands at 14 k-points) and 4.9 min (with a search for the band edges over many further k-points) on 16 vCPUs (Intel Xeon).", "Together these used 3.2 vCPU-hours."]}}